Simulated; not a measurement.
{"formula": "Yb3GaC", "space_group": "Pm-3m", "property": "magnetic ground state among collinear orders", "method": {"name": "r²SCAN", "program": "dft", "known_error": "On compounds of Ce, Yb and the actinides in our tests, it told rightly whether a magnet has a net moment or is an antiferromagnet in 29 of 41, and gave moments to 30 of 43 that have no magnetic order."}, "notes": ["The moments are spins alone, and a site's is that within a sphere whose radius is about 0.4 of its atom's shortest bond.", "The values with spin–orbit coupling rest on a further run, with no atom moved and the spins started along c. All the others leave it out.", "r²SCAN binds trivalent Yb too weakly, by about 0.6 eV for each Yb atom beyond its usual error, and divalent YbCl₂ by 0.4, in our tests against measurement. It also puts Yb's filled 4f levels too high, which narrows the gap of a compound of divalent Yb or closes it."], "caution": "Some of these results are doubtful; see the notes after them.", "values": {"magnetic_order": "ferromagnetic", "kind_of_order_is_decided_in_this_method": false, "net_moment_μB_per_formula_unit": 2.26, "magnetisation_T": 0.24, "site_moments_μB": {"Yb": 0.43, "Ga": 0.3, "C": 0.2}, "spin_polarisation_at_fermi_level_percent": -75, "with_spin_orbit": {"sizes_of_spin_moments_μB": {"Yb": 0.3, "Ga": 0.21, "C": 0.1}, "net_spin_moment_μB_per_formula_unit": 1.49}, "without_it_on_the_same_k_points": {"sizes_of_spin_moments_μB": {"Yb": 0.42, "Ga": 0.28, "C": 0.19}, "net_spin_moment_μB_per_formula_unit": 2.15}, "list_of_orders": [{"order": "parallel spins", "energy_meV_per_magnetic_atom": 0}, {"order": "spins opposed in 1/4 of the Yb–Yb pairs at 3.40 Å", "energy_meV_per_magnetic_atom": 4.4}, {"order": "spins opposed in half of the Yb–Yb pairs at 3.40 Å", "energy_meV_per_magnetic_atom": 5.4}, {"order": "spins opposed in 1/3 of the Yb–Yb pairs at 3.40 Å", "energy_meV_per_magnetic_atom": 16.2}]}, "structure": {"cell": {"a": 4.813}, "sites": [["Yb", "3c", 0, 0.5, 0.5], ["Ga", "1a", 0, 0, 0], ["C", "1b", 0.5, 0.5, 0.5]], "relaxed_in": "r²SCAN", "starting_structure": "a calculated one from the Materials Project"}, "ground_state": {"method": "r²SCAN", "program": "dft", "energy_above_hull_meV_per_atom": 112}, "notes_on_the_results": {"notes": ["By their coarse meshes of k-points, the list's energies can be several meV off.", "The polarisation is averaged over about 0.1 eV, and is negative since it favours the minority spin.", "The magnetic order is undecided, since the lowest states are too close to rank with confidence. One of them has opposed spins and no net moment, and the values are for another. DFT often gives a metal weak moments that the real one lacks, so this one's may not be real.", "This is the lowest state found from seven collinear starts. The list's distances and energies, per Yb, are from rougher runs with fewer k-points, on the structure relaxed from parallel spins. With the full k-points, and relaxed only where that promised a gain, the best other state of short period lies 6.5 meV per Yb higher. An order that turns over less often, as with two layers up and two down, lies closer to parallel spins, at +3.5 meV per Yb with the full k-points, but isn't counted as the best other state. The list leaves out further states, from +18.8 up.", "Spin–orbit coupling takes the ground state's density of states at the Fermi level from 2.21 to 3.07 per eV per atom. So large a change may come from a sharp peak, and is then unreliable."]}}